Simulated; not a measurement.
{"series": "F on the dangling bonds in a stack of Si₃N₄ on Si(001)", "what_changes": "the site", "about": "These values are gathered from the members' own records, and the series may have further members that aren't given here. A pair of members is compared in the methods that have both. The methods disagree on it if two put it in opposite orders, each by more than any stated margin, and it's otherwise too close to tell if one is within that margin. Signs are counted likewise. A percentage is null where the mean size is within the margin. Agreement between methods doesn't show that they're right.", "quantities": [{"quantity": "the binding energy against the free atoms or radicals, in eV, with the Fermi level at mid-gap in Si", "methods_and_checks": ["Plane-wave PAW DFT, with waves that fade out about a cutoff of 510 eV and end at 561, the one k-point (¼, ¼, ¼) and 0.01 eV of Gaussian smearing. The meta-GGA r²SCAN and the screened hybrid HSE06 each relaxed all the atoms, at a fixed lattice. The learned potential PET-MAD proposed the forms. Each defect is in its lowest held charge, and a group such as OH is whole unless a note says otherwise. A layer's band edges are calculated apart, in the same functional on a k-mesh, and lined up by the potential at its inner atoms. They are the bulk material's, and lack a thin layer's confinement, though a monolayer's are those of the lone sheet. A crystal's have r²SCAN's shift from spin–orbit coupling, which nothing else has, and a glass's lie in the tails of its bands. Against 10 measured activation energies of H₂'s reaction with dangling bonds and of the H's loss, with zero-point terms, HSE06 was 0.35 eV off on average (16% of their size). That missed our marks, but beat predicting no change between like cases. The others' mean misses were: HISS 0.36 eV (17%), r²SCAN 0.39 eV (18%). At the Si and Ge of a channel, its barriers counted from H₂ in the gas were on average 0.33 eV too low (21%), and its energies to free an H atom 0.48 eV too high (18%). Some of the measured barriers count from H₂ dissolved in the oxide, which could move that first error by 0.1 eV (6%) either way. Those are all in Si, SiGe, SiC or SiO₂, and no other material's, passivant's or step's energy was checked. r²SCAN's anharmonic X–H stretches were on average 2.6% from 12 measured ones, some of them on free surfaces. That failed our check, as it did no better between like cases than predicting no change. Against 10 measured levels of dangling bonds at Si and SiC under SiO₂, HSE06 was 0.58 eV off on average (28% of the gap). That failed our check, as it did no better between like cases than predicting no change. On Si its +1/0 levels were on average 0.31 eV too low (28%), and its 0/−1 levels 0.13 eV too high (12%). On SiC those of a C adatom over a second-layer C, which may not be the measured centre, were 2.01 eV too high (62%). Against 46 measured levels of main-group defects in bulk crystals, placed in the middle of such stacks' channels, HSE06 gave a value for 43, and was 0.13 eV off on average (7% of the gap). That missed our marks, but beat predicting no change between like cases. Against 24 measured levels of transition metals placed likewise, HSE06 was 0.18 eV off on average (13% of the gap). That passed our check. Against 9 measured levels in insulators, which are less surely assigned, HSE06 gave a value for 7, and was 0.54 eV off on average (8% of the insulator's calculated gap), mostly too low. That missed our marks, but beat predicting no change between like cases. Against 36 measured valence offsets at insulators, HSE06 was 0.73 eV off on average (36% of their size), mostly too low. That missed our marks, but beat predicting no change between like cases. HSE06's isotropic hyperfine couplings were a median of 22% from 9 measured ones. That missed our marks, but beat predicting no change between like cases. For Si₃N₄ on Si(001), the HSE06 barrier for holes from Si into amorphous Si₃N₄, as a mean over its interfaces, is 0.43 eV (23%) under the median of 5 laboratories' measurements. For Si₃N₄ on Si(001), the HSE06 barrier for electrons from the valence edge of Si into amorphous Si₃N₄, as a mean over its interfaces, is 0.20 eV (6%) under one laboratory's measurement. At the nitride's K centre (a dangling bond on Si with three N behind it), HSE06 had the neutral's spin on that Si, as measured, at 6 of 6 sites, and the measured negative U at 2 of 6 sites (with no value at 1). The mean of its two levels was 1.22 eV too low (27% of the gap). This is no independent check. "], "members": [{"member": "a dangling bond on N, backed by two Si, at H130, 4.4 Å into the amorphous Si₃N₄ from interface 1, Si(001) under Si₃N₄", "note": "At mid-gap HSE06 has the charge −1 when bare, and 0 with the passivant. The stack was built round an H atom at this site, so a larger passivant may have less room than one that was there as the insulator grew. With the passivant: In charge 0 the atoms ended in different forms in HSE06 and r²SCAN, so part of their difference is one of structure.", "HSE06": 1.59, "HISS": 1.63, "r²SCAN": 1.66}, {"member": "a dangling bond on N, backed by two Si, at H134, 0.4 Å into the amorphous Si₃N₄ from interface 1, Si(001) under Si₃N₄", "note": "The stack was built round an H atom at this site, so a larger passivant may have less room than one that was there as the insulator grew. Bare: In HSE06's charge +1 and 0 every held start rebonded, so that the defect left the site at which it was made, or spread into the glass. A level to a charge that stayed includes that rearrangement, which needn't be undone when the carrier returns. Bare: In HSE06's charge −1 one of the stack's own H atoms has left its bond (N141–H142), which makes another defect. Its energy and levels include that reaction.", "HSE06": 0.63, "HISS": 0.51, "r²SCAN": 0.69}, {"member": "a dangling bond on N, backed by two Si, at H136, 0.6 Å into the amorphous Si₃N₄ from interface 2, Si(001) under Si₃N₄", "note": "At mid-gap HSE06 has the charge −1 when bare, and 0 with the passivant. The stack was built round an H atom at this site, so a larger passivant may have less room than one that was there as the insulator grew.", "HSE06": 0.3, "HISS": 0.33, "r²SCAN": 0.34}, {"member": "a dangling bond on N, backed by two Si, at H138, 4.1 Å into the amorphous Si₃N₄ from interface 2, Si(001) under Si₃N₄", "note": "At mid-gap HSE06 has the charge −1 when bare, and 0 with the passivant. The stack was built round an H atom at this site, so a larger passivant may have less room than one that was there as the insulator grew.", "HSE06": 0.82, "HISS": 0.85, "r²SCAN": 0.84}, {"member": "a dangling bond on N, backed by two Si, at H146, 1.4 Å into the amorphous Si₃N₄ from interface 2, Si(001) under Si₃N₄", "note": "At mid-gap HSE06 has the charge −1 when bare, and 0 with the passivant. The stack was built round an H atom at this site, so a larger passivant may have less room than one that was there as the insulator grew.", "HSE06": 1.66, "HISS": 1.74, "r²SCAN": 1.68}], "agreement": {"margin": 0.05, "all methods": {"on_each_member's_sign": {"agree": 5, "disagree": 0}, "on_each_pair's_order": {"agree": 9, "disagree": 0, "too_close_to_tell": 1}}, "HISS against HSE06": {"on_each_member's_sign": {"agree": 5, "disagree": 0}, "on_each_pair's_order": {"agree": 10, "disagree": 0}, "mean_difference": 0.012, "mean_absolute_difference_as_percent_of_the_mean_size": 6.0, "mean_absolute_difference_in_changes_between_members_as_percent_of_their_mean_size": 11.1}, "r²SCAN against HSE06": {"on_each_member's_sign": {"agree": 5, "disagree": 0}, "on_each_pair's_order": {"agree": 9, "disagree": 0, "too_close_to_tell": 1}, "mean_difference": 0.042, "mean_absolute_difference_as_percent_of_the_mean_size": 4.2, "mean_absolute_difference_in_changes_between_members_as_percent_of_their_mean_size": 3.8}}}, {"quantity": "the energy that passivation takes up, in eV, with atoms exchanged with their elements and the Fermi level at mid-gap in Si", "methods_and_checks": ["Plane-wave PAW DFT, with waves that fade out about a cutoff of 510 eV and end at 561, the one k-point (¼, ¼, ¼) and 0.01 eV of Gaussian smearing. The meta-GGA r²SCAN and the screened hybrid HSE06 each relaxed all the atoms, at a fixed lattice. The learned potential PET-MAD proposed the forms. Each defect is in its lowest held charge, and a group such as OH is whole unless a note says otherwise. A layer's band edges are calculated apart, in the same functional on a k-mesh, and lined up by the potential at its inner atoms. They are the bulk material's, and lack a thin layer's confinement, though a monolayer's are those of the lone sheet. A crystal's have r²SCAN's shift from spin–orbit coupling, which nothing else has, and a glass's lie in the tails of its bands. Against 10 measured activation energies of H₂'s reaction with dangling bonds and of the H's loss, with zero-point terms, HSE06 was 0.35 eV off on average (16% of their size). That missed our marks, but beat predicting no change between like cases. The others' mean misses were: HISS 0.36 eV (17%), r²SCAN 0.39 eV (18%). At the Si and Ge of a channel, its barriers counted from H₂ in the gas were on average 0.33 eV too low (21%), and its energies to free an H atom 0.48 eV too high (18%). Some of the measured barriers count from H₂ dissolved in the oxide, which could move that first error by 0.1 eV (6%) either way. Those are all in Si, SiGe, SiC or SiO₂, and no other material's, passivant's or step's energy was checked. r²SCAN's anharmonic X–H stretches were on average 2.6% from 12 measured ones, some of them on free surfaces. That failed our check, as it did no better between like cases than predicting no change. Against 10 measured levels of dangling bonds at Si and SiC under SiO₂, HSE06 was 0.58 eV off on average (28% of the gap). That failed our check, as it did no better between like cases than predicting no change. On Si its +1/0 levels were on average 0.31 eV too low (28%), and its 0/−1 levels 0.13 eV too high (12%). On SiC those of a C adatom over a second-layer C, which may not be the measured centre, were 2.01 eV too high (62%). Against 46 measured levels of main-group defects in bulk crystals, placed in the middle of such stacks' channels, HSE06 gave a value for 43, and was 0.13 eV off on average (7% of the gap). That missed our marks, but beat predicting no change between like cases. Against 24 measured levels of transition metals placed likewise, HSE06 was 0.18 eV off on average (13% of the gap). That passed our check. Against 9 measured levels in insulators, which are less surely assigned, HSE06 gave a value for 7, and was 0.54 eV off on average (8% of the insulator's calculated gap), mostly too low. That missed our marks, but beat predicting no change between like cases. Against 36 measured valence offsets at insulators, HSE06 was 0.73 eV off on average (36% of their size), mostly too low. That missed our marks, but beat predicting no change between like cases. HSE06's isotropic hyperfine couplings were a median of 22% from 9 measured ones. That missed our marks, but beat predicting no change between like cases. For Si₃N₄ on Si(001), the HSE06 barrier for holes from Si into amorphous Si₃N₄, as a mean over its interfaces, is 0.43 eV (23%) under the median of 5 laboratories' measurements. For Si₃N₄ on Si(001), the HSE06 barrier for electrons from the valence edge of Si into amorphous Si₃N₄, as a mean over its interfaces, is 0.20 eV (6%) under one laboratory's measurement. At the nitride's K centre (a dangling bond on Si with three N behind it), HSE06 had the neutral's spin on that Si, as measured, at 6 of 6 sites, and the measured negative U at 2 of 6 sites (with no value at 1). The mean of its two levels was 1.22 eV too low (27% of the gap). This is no independent check. "], "members": [{"member": "a dangling bond on N, backed by two Si, at H130, 4.4 Å into the amorphous Si₃N₄ from interface 1, Si(001) under Si₃N₄", "note": "At mid-gap HSE06 has the charge −1 when bare, and 0 with the passivant. The stack was built round an H atom at this site, so a larger passivant may have less room than one that was there as the insulator grew. With the passivant: In charge 0 the atoms ended in different forms in HSE06 and r²SCAN, so part of their difference is one of structure.", "HSE06": -0.82, "HISS": -0.98, "r²SCAN": -0.8}, {"member": "a dangling bond on N, backed by two Si, at H134, 0.4 Å into the amorphous Si₃N₄ from interface 1, Si(001) under Si₃N₄", "note": "The stack was built round an H atom at this site, so a larger passivant may have less room than one that was there as the insulator grew. Bare: In HSE06's charge +1 and 0 every held start rebonded, so that the defect left the site at which it was made, or spread into the glass. A level to a charge that stayed includes that rearrangement, which needn't be undone when the carrier returns. Bare: In HSE06's charge −1 one of the stack's own H atoms has left its bond (N141–H142), which makes another defect. Its energy and levels include that reaction.", "HSE06": 0.15, "HISS": 0.14, "r²SCAN": 0.16}, {"member": "a dangling bond on N, backed by two Si, at H136, 0.6 Å into the amorphous Si₃N₄ from interface 2, Si(001) under Si₃N₄", "note": "At mid-gap HSE06 has the charge −1 when bare, and 0 with the passivant. The stack was built round an H atom at this site, so a larger passivant may have less room than one that was there as the insulator grew.", "HSE06": 0.48, "HISS": 0.32, "r²SCAN": 0.52}, {"member": "a dangling bond on N, backed by two Si, at H138, 4.1 Å into the amorphous Si₃N₄ from interface 2, Si(001) under Si₃N₄", "note": "At mid-gap HSE06 has the charge −1 when bare, and 0 with the passivant. The stack was built round an H atom at this site, so a larger passivant may have less room than one that was there as the insulator grew.", "HSE06": -0.04, "HISS": -0.21, "r²SCAN": 0.02}, {"member": "a dangling bond on N, backed by two Si, at H146, 1.4 Å into the amorphous Si₃N₄ from interface 2, Si(001) under Si₃N₄", "note": "At mid-gap HSE06 has the charge −1 when bare, and 0 with the passivant. The stack was built round an H atom at this site, so a larger passivant may have less room than one that was there as the insulator grew.", "HSE06": -0.88, "HISS": -1.09, "r²SCAN": -0.83}], "agreement": {"margin": 0.05, "all methods": {"on_each_member's_sign": {"agree": 4, "disagree": 0, "too_close_to_tell": 1}, "on_each_pair's_order": {"agree": 9, "disagree": 0, "too_close_to_tell": 1}}, "HISS against HSE06": {"on_each_member's_sign": {"agree": 4, "disagree": 0, "too_close_to_tell": 1}, "on_each_pair's_order": {"agree": 10, "disagree": 0}, "mean_difference": -0.142, "mean_absolute_difference_as_percent_of_the_mean_size": 30.0, "mean_absolute_difference_in_changes_between_members_as_percent_of_their_mean_size": 11.1}, "r²SCAN against HSE06": {"on_each_member's_sign": {"agree": 4, "disagree": 0, "too_close_to_tell": 1}, "on_each_pair's_order": {"agree": 9, "disagree": 0, "too_close_to_tell": 1}, "mean_difference": 0.036, "mean_absolute_difference_as_percent_of_the_mean_size": 7.6, "mean_absolute_difference_in_changes_between_members_as_percent_of_their_mean_size": 3.5}}}]}